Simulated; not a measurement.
{"formula": "Cr2Zn2Al7", "space_group": "C2/m", "property": "relaxed structure and formation energy", "method": {"name": "r²SCAN", "program": "dft", "known_error": "On magnetic metals in our tests, it missed measured formation enthalpies by 0.08 eV per atom and volumes by 2% on average. Its competing phases and elements may have used any of our builds. Put on one zero, their energies agreed within 0.13 meV per atom in nine of ten, but about one magnetic run in fifty ended in another state."}, "notes": ["A learned potential took the relaxation's first steps, and DFT finished it. No distortion of lower symmetry was looked for, except any that an order of spins or orbitals brings, so the crystal may be unstable against one.", "The hull is built from a list of measured and predicted phases of these elements, in the same method. Most of those were relaxed by a learned potential and then loosely by DFT, which in a few left the potential's cell as it was.", "In our tests the cohesive energies of 22 transition metals missed by 0.4 eV per atom on average, and a compound carries its elements' errors in proportion.", "The states at the Fermi level are averaged over about 0.1 eV.", "A label such as Al1 counts that element's sites, in the structure's order.", "The formation energy is relative to antiferromagnetic bcc Cr, hcp Zn and fcc Al.", "Our list of phases has no other structure of this formula, so none was compared.", "r²SCAN puts the magnetic metals Cr, Fe and Co too low in energy beside many of their compounds, so one that has been made can seem unstable, most of all where that element is among its competing phases. In our tests, the formation energies of CoSb, Co₂P, Zr₂Co, HfCo₂, FeGe, FeSi and Cr₃Si lay about 0.1 to 0.2 eV per atom above measured ones, but those of Pt's alloys with Cr or Fe (CrPt₃, FePt, FePt₃ and Fe₃Pt) lay about as far below.", "r²SCAN can give a metal moments that are too large, or that the real one lacks, and can choose the wrong order."], "structure": {"cell": {"a": 6.572, "b": 8.056, "c": 6.532, "beta": 107.51}, "sites": [["Cr", "4i", 0.3924, 0, 0.6732], ["Zn", "4g", 0, 0.284, 0], ["Al", "2c", 0, 0, 0.5], ["Al", "4i", 0.1947, 0, 0.9608], ["Al", "8j", 0.2011, 0.3037, 0.6685]], "relaxed_in": "r²SCAN", "before_relaxation": {"source": "a calculated one from the Alexandria database", "space_group": "C2/m", "cell": {"a": 6.568, "b": 8.064, "c": 6.573, "beta": 107.4}, "sites": [["Cr", "4i", 0.3876, 0, 0.672], ["Zn", "4g", 0, 0.2878, 0], ["Al", "2c", 0, 0, 0.5], ["Al", "4i", 0.1904, 0, 0.956], ["Al", "8j", 0.2013, 0.3066, 0.6668]]}}, "values": {"formation_energy_eV_per_atom": -0.08, "energy_above_hull_meV_per_atom": 66, "cohesive_energy_eV_per_atom": 3.27, "band_gap_eV": 0.0, "states_at_fermi_level_per_eV_per_atom": 0.36, "unenhanced_sommerfeld_coefficient_mJ_per_K2_per_mol_of_atoms": 0.86, "density_g_per_cm3": 4.27, "volume_Å3_per_atom": 14.99, "magnetic_order": "antiferromagnetic", "kind_of_order_is_decided_in_this_method": true, "net_moment_μB_per_formula_unit": 0.0, "dimensions_of_bonding": 3, "is_polar": false, "nearest_neighbours_Å": {"Cr–Al": 2.49, "Zn–Al": 2.55}, "neighbours": {"Cr": "9 Al at 2.49 to 3.03 Å, 2 Zn at 2.68 Å and 1 Cr at 3.01 Å", "Zn": "8 Al at 2.55 to 2.86 Å and 2 Cr at 2.68 Å", "Al1": "2 Cr at 2.49 Å (180° apart) and 10 Al (4 at 2.84, 2 at 2.90 and 4 at 2.98 Å) [distorted icosahedron]", "Al2": "2 Cr at 2.59 and 3.03 Å, 4 Zn (2 at 2.61 and 2 at 2.67 Å) and 6 Al at 2.76 to 3.11 Å", "Al3": "2 Zn at 2.55 and 2.86 Å, 3 Cr (1 at 2.58, 1 at 2.65 and 1 at 2.75 Å) and 7 Al at 2.62 to 3.16 Å"}, "shortest_distances_of_other_pairs_Å": {"Zn–Zn": 3.33}, "lowest_mixture_of_other_formulas": [{"formula": "CrAl3", "space_group": "I4/mmm", "share_of_atoms": 0.727, "formation_energy_eV_per_atom": -0.201, "structure_is_from": "the Materials Project"}, {"formula": "Zn", "share_of_atoms": 0.182}, {"formula": "Al", "share_of_atoms": 0.091}], "energy_above_that_mixture_meV_per_atom": 66}, "run_times": {"relaxation_and_ground_state": ["The learned potential PET-OMat, first guess at the structure, which DFT may not use (11 atoms): 17 s on 4 vCPUs (AMD EPYC).", "r²SCAN single point, 2 runs (11 atoms): 13 s (63 k-points, spin-polarised) and 15 s (294 k-points, light settings) on 4 vCPUs (AMD EPYC).", "r²SCAN single point, 17 runs (spin-polarised): from 7 s (11 atoms, 288 k-points, light settings) to 15 s (22 atoms, 144 k-points, light settings) on 16 vCPUs (AMD EPYC), summing to 3.2 min.", "r²SCAN relaxation, 4 runs (spin-polarised): from 19 s (11 atoms, 245 k-points, 7 steps) to 25 s (22 atoms, 135 k-points, 6 steps) on 16 vCPUs, summing to 88 s.", "r²SCAN single point with band energies (22 atoms, 264 k-points, bands at 232 k-points, spin-polarised): 46 s on 16 vCPUs (AMD EPYC).", "Together these used 90 vCPU-minutes."]}}